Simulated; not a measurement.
{"formula": "C12H16N2O5", "space_group": "P-1", "property": "Bader charges", "method": {"name": "r²SCAN+rVV10, with Bader's analysis of the density", "program": "our DFT code", "known_error": "In our tests on over 100 crystals, our DFT code's and VASP's mean charges of an element differed by 0.01 e in the median, and by about 0.3 e at most, in perchlorates, where our DFT code's match a calculation with all the electrons."}, "notes": ["Sites are numbered by element in the order of the structure's list, and are given only where an element's atoms differ by 0.05 e or more.", "A Bader charge is not an oxidation state: in a salt it's usually smaller, and in an alloy it also counts how the atoms share the space.", "Our own script averages the atoms' charges, and gives any maximum of the density on a bond between two like atoms of a non-metal or metalloid to those atoms.", "The remaining notes are on the crystal's structure and ground state.", "In a crystal of molecules, the gap in r²SCAN+rVV10 was typically 35 to 45% narrower than by G₀W₀ in our tests."], "structure": {"cell": {"a": 7.07, "b": 7.527, "c": 11.493, "alpha": 82.54, "beta": 77.62, "gamma": 88.75}, "sites": [["C", "2i", 0.0254, 0.286, 0.4835], ["C", "2i", 0.0831, 0.8275, 0.425], ["C", "2i", 0.1062, 0.7819, 0.0478], ["C", "2i", 0.1265, 0.6025, 0.1187], ["C", "2i", 0.1956, 0.0553, 0.6344], ["C", "2i", 0.2283, 0.2868, 0.4677], ["C", "2i", 0.2485, 0.8185, 0.9271], ["C", "2i", 0.3132, 0.1676, 0.546], ["C", "2i", 0.4131, 0.4169, 0.7567], ["C", "2i", 0.3926, 0.1253, 0.1711], ["C", "2i", 0.4584, 0.7928, 0.9379], ["C", "2i", 0.475, 0.557, 0.6502], ["H", "2i", 0.0466, 0.6276, 0.5761], ["H", "2i", 0.0425, 0.212, 0.9662], ["H", "2i", 0.0838, 0.0308, 0.2848], ["H", "2i", 0.1199, 0.884, 0.1049], ["H", "2i", 0.1885, 0.3498, 0.1074], ["H", "2i", 0.2145, 0.7327, 0.8642], ["H", "2i", 0.2393, 0.8352, 0.4067], ["H", "2i", 0.2294, 0.9569, 0.8893], ["H", "2i", 0.2554, 0.9599, 0.6953], ["H", "2i", 0.2606, 0.3869, 0.7655], ["H", "2i", 0.2477, 0.4718, 0.3205], ["H", "2i", 0.4332, 0.4664, 0.8385], ["H", "2i", 0.4677, 0.1616, 0.5372], ["H", "2i", 0.4846, 0.8534, 0.015], ["H", "2i", 0.4912, 0.651, 0.9576], ["H", "2i", 0.4981, 0.2945, 0.747], ["O", "2i", 0.0946, 0.5828, 0.2291], ["O", "2i", 0.1786, 0.4715, 0.0539], ["O", "2i", 0.2152, 0.1735, 0.1744], ["O", "2i", 0.363, 0.63, 0.5918], ["O", "2i", 0.442, 0.0149, 0.2485], ["N", "2i", -0.0024, 0.9406, 0.3519], ["N", "2i", 0.3296, 0.4044, 0.3755]], "relaxed_in": "r²SCAN+rVV10", "starting_structure": "a measured one from the Crystallography Open Database"}, "values": {"mean_charges_e": {"C": 0.53, "H": 0.17, "O": -1.26, "N": -1.37}, "charges_of_unlike_sites_e": {"C1": 0.02, "C2": 0.49, "C3": 0.0, "C4": 1.66, "C5": 0.49, "C6": 0.48, "C7": 0.04, "C8": 0.04, "C9": -0.07, "C10": 1.7, "C11": -0.02, "C12": 1.5, "H1": 0.15, "H2": 0.05, "H3": 0.55, "H4": 0.04, "H5": 0.66, "H6": 0.02, "H7": 0.15, "H8": 0.02, "H9": 0.15, "H10": 0.07, "H11": 0.51, "H12": 0.05, "H13": 0.14, "H14": 0.03, "H15": 0.03, "H16": 0.09}, "mean_basin_volumes_Å3": {"C": 8.3, "H": 5.2, "O": 17.0, "N": 13.0}}, "ground_state": {"method": "r²SCAN+rVV10", "program": "our DFT code", "energy_above_hull_meV_per_atom": 138, "magnetic_order": "none"}, "run_times": {"this_property": ["Our DFT code, r²SCAN+rVV10 single point with Bader charges (70 atoms, 72 k-points): 76 s on 16 vCPUs (Intel Xeon)."]}}